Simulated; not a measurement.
{"formula": "Sc3Pt4Si4", "space_group": "Immm", "property": "orbital make-up of the electronic states", "method": {"name": "r²SCAN, with Löwdin's projections of the states", "program": "our DFT code", "known_error": "In our tests on 61 crystals, our DFT code and VASP agreed within 0.05 eV on a centre and 1 point on a share nine times in ten, but another choice of orbitals often changes a share by 10 to 60% of itself, and typically moves a centre by 0.1 eV, or by 0.3 for an early metal's d and 0.7 for a metal's p."}, "notes": ["Our DFT code projects the states on free atoms' orbitals, made orthogonal by Löwdin's method, and our own script averages over energy, so counts and shares are approximate.", "A shell's centre is the mean energy of the middle 80% of its filled states, over all its element's atoms, and its marks are the means around their 10% and 90% points. Its count includes its share of the bonds, so a formally empty shell has one too.", "Energies are from the Fermi level, and states are counted down to −12 eV, or −17 for Sc 3d and Si 3p. A shell may have gaps between its marks, so its centre is a mean and needn't be a level. Weight in a distant band can pull a mark far out, and the centre too.", "Densities of states are of both spins, and are converged to about 5%, except beside narrow peaks and in dips. Those at the Fermi level are averaged over about 0.1 eV, so beside a steep edge they take in its tail.", "The rest of the states lies in shells that aren't named, such as most elements' outer s, or in no orbital, as between the atoms. Most metals' empty p shells aren't projected on, so their neighbours' counts and shares take in part of that weight.", "The d shell of Sc is wide enough to take in part of the neighbours' states, so its weight in the filled states and at the Fermi level can be too high.", "These states are calculated without spin–orbit coupling, which would split Pt 5d."], "structure": {"cell": {"a": 3.968, "b": 6.868, "c": 13.04}, "sites": [["Sc", "2a", 0, 0, 0], ["Sc", "4j", 0.5, 0, 0.3786], ["Pt", "8l", 0, 0.2966, 0.329], ["Si", "4h", 0, 0.179, 0.5], ["Si", "4i", 0, 0, 0.222]], "relaxed_in": "r²SCAN", "starting_structure": "a calculated one from the Alexandria database"}, "values": {"filled_shells": {"Sc 3d": {"electrons_per_atom": 1.9, "centre_eV": -2.54, "lower_mark_eV": -7.2, "upper_mark_eV": -0.4}, "Pt 5d": {"electrons_per_atom": 9.0, "centre_eV": -4.5, "lower_mark_eV": -6.6, "upper_mark_eV": -2.3}, "Si 3p": {"electrons_per_atom": 3.1, "centre_eV": -4.14, "lower_mark_eV": -7.3, "upper_mark_eV": -1.0}}, "states_at_the_fermi_level_per_eV_per_atom": 0.32, "mean_states_per_eV_per_atom_in_ranges_from_the_fermi_level": {"−1.5 to 0 eV": 0.4, "−0.3 to 0 eV": 0.31, "0 to 0.3 eV": 0.37, "0 to 1.5 eV": 0.44}, "shares_at_the_fermi_level_percent": {"Sc 3d": 50, "Si 3p": 23, "Pt 5d": 20, "the rest": 8}, "states_at_the_fermi_level_per_eV_per_atom_of_its_element": {"Sc 3d": 0.58, "Pt 5d": 0.17, "Si 3p": 0.2}}, "ground_state": {"method": "r²SCAN", "program": "our DFT code", "energy_above_hull_meV_per_atom": 21, "magnetic_order": "none"}, "notes_on_the_results": {"notes": ["Within 1.5 eV of the Fermi level the density of states, per eV and atom and averaged over about 0.1 eV, is highest (0.85) at +1.45 eV. Within 1.5 eV of the Fermi level it is lowest (0.28) at +1.05 eV."]}, "run_times": {"this_property": ["Our DFT code, r²SCAN single point with density of states (11 atoms, 9×9×9 k-mesh, 17×17×17 k-mesh for the density of states): 46 s on 16 vCPUs (AMD EPYC)."]}}